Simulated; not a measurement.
{"formula": "Mn3W(PO4)6", "space_group": "R3", "property": "magnetic ground state among collinear orders", "method": {"name": "r²SCAN+U (U = 1.7 eV on Mn and 3 eV on W)", "program": "dft", "known_error": "On oxides and halides with a U in our tests, it told rightly whether a magnet has a net moment or is an antiferromagnet in 158 of 184, missed measured ordered moments by 0.3 μB on average, and gave an order to 10 of 11 that really have none. Its competing phases and elements may have used any of our builds. Put on one zero, their energies agreed within 0.13 meV per atom in nine of ten, but about one magnetic run in fifty ended in another state."}, "notes": ["The moments are spins alone, and a site's is that within a sphere whose radius is about 0.4 of its atom's shortest bond.", "A label such as Mn1 counts that element's sites, in the structure's order.", "The values with spin–orbit coupling rest on a further run, with no atom moved and the spins started along c. All the others leave it out.", "In our tests on oxides, the gap in r²SCAN with a U missed measured ones by 0.5 eV on average, and was about as often too wide as too narrow."], "caution": "Some of these results are doubtful; see the notes after them.", "values": {"magnetic_order": "ferrimagnetic", "kind_of_order_is_decided_in_this_method": true, "net_moment_μB_per_formula_unit": 3.0, "magnetisation_T": 0.084, "site_moments_μB": {"Mn1": 2.53, "Mn2": -2.56, "Mn3": 2.62}, "with_spin_orbit": {"sizes_of_spin_moments_μB": {"Mn": 2.57}, "net_spin_moment_μB_per_formula_unit": 3.0}, "without_it_on_the_same_k_points": {"sizes_of_spin_moments_μB": {"Mn": 2.57}, "net_spin_moment_μB_per_formula_unit": 3.0}, "list_of_orders": [{"order": "the ground state's order (spins opposed in all of the Mn1–Mn2 pairs at 4.59 Å, all of the Mn2–Mn3 pairs at 4.79 Å and all of the Mn1–Mn2 pairs at 5.39 Å)", "energy_meV_per_magnetic_atom": -4.4}, {"order": "spins opposed in all of the Mn1–Mn2 pairs at 4.59 Å, 2/3 of the Mn2–Mn3 pairs at 4.79 Å and 1/3 of the Mn1–Mn2 pairs at 5.39 Å", "energy_meV_per_magnetic_atom": -2.1}, {"order": "spins opposed in all of the Mn1–Mn2 pairs at 4.59 Å, none of the Mn2–Mn3 pairs at 4.79 Å and none of the Mn1–Mn2 pairs at 5.39 Å", "energy_meV_per_magnetic_atom": -0.9}, {"order": "parallel spins", "energy_meV_per_magnetic_atom": 0}]}, "structure": {"cell": {"a": 8.169, "c": 21.619}, "sites": [["Mn", "3a", 0, 0, 0], ["Mn", "3a", 0, 0, 0.2124], ["Mn", "3a", 0, 0, 0.5078], ["W", "3a", 0, 0, 0.7193], ["P", "9b", 0.0037, 0.291, 0.6057], ["P", "9b", 0.0099, 0.7302, 0.1107], ["O", "9b", -0.0149, 0.8045, 0.7693], ["O", "9b", 0.0845, 0.2202, 0.2617], ["O", "9b", 0.0854, 0.218, 0.556], ["O", "9b", 0.0125, 0.817, 0.0485], ["O", "9b", 0.1468, 0.4766, 0.3342], ["O", "9b", 0.1999, 0.7469, 0.8292], ["O", "9b", 0.1401, 0.5001, 0.6137], ["O", "9b", 0.2034, 0.7558, 0.1234]], "relaxed_in": "r²SCAN+U (U = 1.7 eV on Mn and 3 eV on W)", "starting_structure": "a calculated one from the Materials Project"}, "ground_state": {"method": "r²SCAN+U", "program": "dft", "energy_above_hull_meV_per_atom": 10}, "notes_on_the_results": {"notes": ["By their coarse meshes of k-points, the list's energies can be several meV off.", "The crystal's relaxation moved far from the starting structure.", "Spins are opposed in all of the Mn1–Mn2 pairs at 4.59 Å and in all of the Mn2–Mn3 pairs at 4.79 Å.", "This is the lowest state found from 17 collinear starts. The list's distances and energies, per Mn, are from rougher runs with fewer k-points, on the structure relaxed from parallel spins. With the full k-points, and relaxed only where that promised a gain, this state lies 4.3 meV per Mn below parallel spins. Relaxing this order promised next to no gain, so its structure is the one to which the parallel start relaxed. The list leaves out further states, from −0.9 up."]}}